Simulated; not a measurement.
{"formula": "C12H23PSe", "space_group": "P-1", "property": "refractive index and optical absorption", "method": {"name": "r²SCAN+rVV10 by independent particles, moved to HSE06's gap, without excitons, local fields, phonons or spin–orbit coupling", "program": "dft", "known_error": "In our tests on three crystals of molecules or rare-gas atoms the refractive index was 6 to 9% too high, partly because their relaxed cells are denser than the measured ones."}, "notes": ["Local fields, which are strong in a molecule or a molecular ion, would lower the index most along its bonds, and can halve the birefringence.", "The onsets rest on HSE06's gap, which is too narrow in such crystals, and leave out excitons, which lower a real edge and so take back much of that error, or reverse it. In our two tests, that gap lay 0.3 and 0.4 eV above the measured edge of absorption.", "Coordinates of k are in the reciprocal axes of the conventional cell.", "The remaining notes are on the crystal's structure and ground state.", "In a crystal of molecules, the gap in r²SCAN+rVV10 was typically 35 to 45% narrower than by G₀W₀ in our tests."], "structure": {"cell": {"a": 7.238, "b": 8.939, "c": 10.005, "alpha": 110.81, "beta": 93.54, "gamma": 91.53}, "sites": [["C", "2i", 0.0065, 0.2215, 0.0741], ["C", "2i", 0.0233, 0.2024, 0.2201], ["C", "2i", 0.11, 0.3478, 0.344], ["C", "2i", 0.1792, 0.2045, 0.9889], ["C", "2i", 0.1795, 0.794, 0.4099], ["C", "2i", 0.2221, 0.9634, 0.5164], ["C", "2i", 0.2285, 0.5939, 0.1619], ["C", "2i", 0.2513, 0.7684, 0.2637], ["C", "2i", 0.3175, 0.3876, 0.3462], ["C", "2i", 0.3719, 0.2611, 0.0677], ["C", "2i", 0.4348, 0.2398, 0.3156], ["C", "2i", 0.4462, 0.1558, 0.1517], ["H", "2i", 0.0537, 0.663, 0.9098], ["H", "2i", 0.0298, 0.452, 0.3504], ["H", "2i", 0.0297, 0.7656, 0.3952], ["H", "2i", 0.0933, 0.3271, 0.4443], ["H", "2i", 0.0986, 0.8674, 0.9951], ["H", "2i", 0.1175, 0.8161, 0.7523], ["H", "2i", 0.0949, 0.0942, 0.2149], ["H", "2i", 0.0864, 0.5465, 0.1577], ["H", "2i", 0.1573, 0.2646, 0.9114], ["H", "2i", 0.1595, 0.9836, 0.6176], ["H", "2i", 0.17, 0.0524, 0.4738], ["H", "2i", 0.1911, 0.0777, 0.9244], ["H", "2i", 0.1751, 0.8421, 0.2141], ["H", "2i", 0.2404, 0.7085, 0.4535], ["H", "2i", 0.2573, 0.5813, 0.0521], ["H", "2i", 0.3613, 0.4763, 0.4515], ["H", "2i", 0.3712, 0.9886, 0.5412], ["H", "2i", 0.3678, 0.0404, 0.112], ["H", "2i", 0.3768, 0.1591, 0.3643], ["H", "2i", 0.3978, 0.8087, 0.2762], ["H", "2i", 0.4099, 0.8693, 0.8705], ["H", "2i", 0.4257, 0.7218, 0.6337], ["H", "2i", 0.4659, 0.2626, 0.9867], ["P", "2i", 0.3886, 0.4618, 0.2072], ["Se", "2i", 0.3356, 0.4347, 0.7448]], "relaxed_in": "r²SCAN+rVV10", "starting_structure": "a measured one from the Crystallography Open Database"}, "values": {"refractive_index_at_long_wavelengths": 1.74, "electronic_permittivity": 3.02, "refractive_index_at_589_nm": 1.76, "refractive_index_at_589_nm_by_polarisation": {"at 28° from c": 1.72, "at 24° from b": 1.74, "at 27° from a": 1.83}, "birefringence_at_long_wavelengths": 0.097, "birefringence_at_589_nm": 0.108, "abbe_number": 42, "onset_of_direct_absorption_at_1_per_μm_eV": 5.07, "onset_above_band_gap_eV": 0.07, "onset_of_direct_absorption_at_10_per_μm_eV": 5.94, "direct_absorption_at_589_nm_per_μm": 0, "efficiency_of_an_ideal_solar_cell_0.5_μm_thick_by_direct_absorption_percent": 0.0}, "ground_state": {"method": "r²SCAN+rVV10", "program": "dft", "energy_above_hull_meV_per_atom": 48, "magnetic_order": "none"}, "notes_on_the_results": {"notes": ["Every transition is moved up by 0.76 eV, which makes the least direct gap 5.00 eV, as in HSE06. That is also its band gap.", "The transition across r²SCAN+rVV10's least direct gap, at the zone-boundary point k = (0, 0.5, 0), is forbidden or nearly so: its Kane energy 2|p|²/m is under 0.01 eV. The first transition at that point whose mean Kane energy is 1 eV or more lies 1.10 eV higher.", "Some polarisation reaches 1 per μm at 5.03 eV, and at 5.28 eV all of them do, a spread of 0.24 eV. The first polarisation lies at 44° from a and the last at 35° from b, 64° apart.", "Up to 12 eV, the mean ε₂, smoothed by 0.1 eV, has a peak of 1.5 at 6.5 eV."]}, "run_times": {"this_property": ["HSE06 single point with band energies (74 atoms, 12 k-points, bands at 6 k-points): 45 s on 32 vCPUs (Intel Xeon).", "r²SCAN+rVV10 single point with independent-particle optics (74 atoms, 36 k-points, 252 bands, k·p interpolation between the k-points): 2.7 min on 16 vCPUs (Intel Xeon).", "r²SCAN+rVV10 single point with independent-particle optics (74 atoms, 36 k-points, 1 k-point for the optics, 105 empty bands): 23 s on 16 vCPUs (AMD EPYC).", "Together these used 73 vCPU-minutes."]}}